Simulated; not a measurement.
{"property": "core-level binding energies and their shifts (XPS)", "surface": "bare Mo(110)", "species": "GaEt3 (triethylgallium), adsorbed whole. Its Ga is bonded to 3 Mo of the surface; 3 of its H are each bonded to 1 Mo of the surface; 2 of its C are each bonded to 1 Mo of the surface.", "structure_from": "r²SCAN+rVV10 in our DFT code relaxed it, after a search with a learned potential. It's the lowest structure found in which the adsorbate stays whole, but the search also met a lower product of a reaction. In that functional it lies at -2.45 eV from the clean slab and the free adsorbate.", "series": ["Core levels after adsorption of compounds of Ga on bare Mo(110), changing the ligands", "Core levels after adsorption of GaEt3 on the close-packed faces of bare metals, changing the metal", "Core levels after adsorption of GaEt3 on the metals, nitrides and oxides that meet in selective deposition, changing the surface"], "slab": "The slab was cut from the bulk crystal, with 4 atomic layers. The lowest 2 are held at the bulk's places. Here its cell has 64 Mo, Ga, 6 C and 15 H in all, on 1.12 nm², which makes 0.89 of the added species per nm².", "definition": "A binding energy is the energy that takes one electron out of that atom's core shell, with the other electrons relaxed and the nuclei held, as in the main line of an X-ray photoelectron spectrum (XPS). It counts from the Fermi level. For a shift from a gas, the clean face's work function is added. A shift is this line less the other, so that a positive one is a higher binding energy. Its initial-state part is the change in the depth of the shell's Kohn–Sham level without a hole, and its final-state part is the rest, which is negative where the hole is better screened. Satellites, multiplets and vibrations are left out.", "method": "Plane-wave PAW DFT in VASP 6.6.1, in r²SCAN, RPBE and PBEsol, all on that one structure, with a cutoff of 450 eV, real-space projectors, Gaussian smearing of 0.15 eV, a Γ-centred 3×3 mesh, and the Coulomb kernel cut off across the vacuum. The PAW files are Mo_sv, Ga_d, C and H. Each energy is the difference of two self-consistent total energies, with and without the hole (ΔSCF). The hole is spherical and has no spin, and the rest of the core is frozen. The runs have no spin. The electron goes to the Fermi level. Our own classical correction, for a charge and its mirror image with the calculated dipole, takes out the repulsion of the hole's periodic images. Charges are Bader's, from critic2, and count the hole's own. They're only a rough guide to a shift, since a hole makes its atom's basin swell, and the border between two atoms of one element moves easily. So a species' gain of Bader electrons overstates what the hole draws from the slab, most of all where its atom is bonded to the surface. A bond here is a distance within about 0.4 Å of the sum of two covalent radii.", "scale": "The calculation gives only differences, so each functional is made to match one measured line of each element, which no shift depends on: Ga 2p3/2 at 1116.4 eV from the Fermi level in gallium (as given by the X-Ray Data Booklet); C 1s at 290.84 eV in CH4 gas (as given by Wang and Chong, 2025); Mo 3d5/2 at 227.9 eV from the Fermi level in molybdenum (as given by the X-Ray Data Booklet).", "known_errors": "Our lab check was on faces of metals, clean and with atoms or small molecules. r²SCAN missed 19 measured shifts of the substrate's own top atoms by 0.07 eV on average, or 20% of their mean size (RPBE by 0.06 eV and PBEsol by 0.06 eV), and by 0.1 at most, and had the right sign in 15 of the 15 of 0.2 eV or more. It missed 34 binding energies by 0.20 eV on average, or 0.05% (RPBE by 0.26 eV and PBEsol by 0.27 eV), and by 0.7 at most. In a change of those from one species or surface to another it missed by 0.29 eV, or 23% of the changes' mean size. That met our own marks. It had no case like this one, with such a species on this sort of substrate, so these values' errors may be larger. The scale of Ga is set in a metallic crystal, and carries over to other materials less well. On such scales r²SCAN's binding energies of gases were off from measurements by -0.1 to +0.1 eV for Sn, -1.2 to -0.3 eV for Ti, -1.1 to -0.3 eV for Cr, +0.3 to +0.4 eV for Fe and +0.2 to +0.9 eV for Co (at most 0.3%), and no other element was tested. A distance between such a line and another element's has that error too, and shifts between like compounds should be surer. On the molecules by which we chose the PAW files, r²SCAN's shifts differed on average from those of all-electron PySCF, whose whole core relaxes, by 0.04 eV for Ga (2%; 4 molecules; 0.29 eV in the final-state part alone), 0.05 eV for C (1%; 10 molecules; 0.03 eV in the final-state part alone) and 0.17 eV for Mo (3%; 4 molecules; 0.04 eV in the final-state part alone). In tests on Al, Cu or Ru, a line moved by 0.02 eV on average and 0.07 at most with the holes twice as far apart, at the same coverage (6 holes, in PBEsol); by 0.01 eV on average and 0.02 at most with a finer k-mesh (6 holes, in PBEsol); by 0.04 eV on average and 0.14 at most with a cutoff of 600 eV and exact projectors (6 holes, in r²SCAN). At the top of a tall species the holes' distance moved one by 0.11 eV. No thicker slab of a metal was tested. No shift of a surface species from a free molecule was checked against measurements, and such a one also has the error of the face's vacuum level. The lines are for this coverage, and include the field of the species in the other cells. In three PBEsol tests outside metals, a quarter of the coverage moved a line by 0.14 to 0.37 eV, or 14 to 27% of the species' change to the vacuum level. A line also depends on its structure: bonds 0.02 Å shorter moved one molecule's Hf 4f by 0.22 eV.", "substrate": {"about": "Its own lines are of a hole in a supercell of 64 atoms of the bulk crystal, at the slab's calculated lattice. The scales' crystals have lattices of their own, so even a pure metal's line can differ a little from the one that sets its scale.", "binding_energy_eV": {"Mo 3d5/2": {"r²SCAN": 227.9, "RPBE": 227.9, "PBEsol": 227.9}}, "clean_face's_work_function_eV": {"r²SCAN": 4.63, "RPBE": 4.45, "PBEsol": 4.74}, "work_function_with_the_species_in_r²SCAN_eV": 3.82}, "lines": [{"line": "Ga 2p3/2", "atom": "Ga1", "which_is": "Ga in GaEt3, bonded to 3 C, and to 3 Mo of the surface", "atoms_like_it_with_itself": 1, "bond_lengths_ang": {"C": [2.01, 2.03, 2.04], "surface Mo": [2.69, 2.72, 2.74]}, "height_over_the_clean_face's_outermost_heavy_atom_ang": 2.2, "binding_energy_eV": {"r²SCAN": 1116.01, "RPBE": 1115.99, "PBEsol": 1115.95}, "shifts": [{"from": "free GaEt3's Ga bonded to 3 C", "eV": {"r²SCAN": -2.12, "RPBE": -2.17, "PBEsol": -1.97}, "initial-state_part_in_r²SCAN_eV": 0.83, "final-state_part_in_r²SCAN_eV": -2.95}], "in_r²SCAN": {"bader_charge_without_and_with_the_hole_e": [0.8, 0.83], "species'_gain_of_bader_electrons_with_the_hole": 0.83, "correction_for_the_hole's_images_already_included_eV": 0.0}}, {"line": "C 1s", "atom": "C2", "which_is": "C in GaEt3, bonded to 2 H, C and Ga, and to Mo of the surface", "atoms_like_it_with_itself": 2, "bond_lengths_ang": {"H": [1.09, 1.14], "C": [1.52], "Ga": [2.03], "surface Mo": [2.64]}, "height_over_the_clean_face's_outermost_heavy_atom_ang": 2.7, "binding_energy_eV": {"r²SCAN": 283.73, "RPBE": 283.77, "PBEsol": 283.84}, "shifts": [{"from": "free GaEt3's C bonded to 2 H, C and Ga", "eV": {"r²SCAN": -1.12, "RPBE": -1.24, "PBEsol": -1.03}, "initial-state_part_in_r²SCAN_eV": 1.61, "final-state_part_in_r²SCAN_eV": -2.73}], "in_r²SCAN": {"bader_charge_without_and_with_the_hole_e": [-0.41, -1.18], "species'_gain_of_bader_electrons_with_the_hole": 0.6, "correction_for_the_hole's_images_already_included_eV": -0.02}}, {"line": "C 1s", "atom": "C3", "which_is": "C in GaEt3, bonded to 2 H, C and Ga", "atoms_like_it_with_itself": 1, "bond_lengths_ang": {"H": [1.09, 1.13], "C": [1.53], "Ga": [2.01]}, "height_over_the_clean_face's_outermost_heavy_atom_ang": 2.8, "binding_energy_eV": {"r²SCAN": 283.73, "RPBE": 283.77, "PBEsol": 283.84}, "shifts": [{"from": "free GaEt3's C bonded to 2 H, C and Ga", "eV": {"r²SCAN": -1.12, "RPBE": -1.23, "PBEsol": -1.03}, "initial-state_part_in_r²SCAN_eV": 1.55, "final-state_part_in_r²SCAN_eV": -2.67}], "in_r²SCAN": {"bader_charge_without_and_with_the_hole_e": [-0.38, -1.18], "species'_gain_of_bader_electrons_with_the_hole": 0.59, "correction_for_the_hole's_images_already_included_eV": -0.02}}, {"line": "C 1s", "atom": "C4", "which_is": "C in GaEt3, bonded to 3 H and C", "atoms_like_it_with_itself": 3, "bond_lengths_ang": {"H": [1.09, 1.09, 1.1], "C": [1.53]}, "height_over_the_clean_face's_outermost_heavy_atom_ang": 3.5, "binding_energy_eV": {"r²SCAN": 284.63, "RPBE": 284.64, "PBEsol": 284.57}, "shifts": [{"from": "free GaEt3's C bonded to 3 H and C", "eV": {"r²SCAN": -1.06, "RPBE": -1.19, "PBEsol": -1.04}, "initial-state_part_in_r²SCAN_eV": 1.13, "final-state_part_in_r²SCAN_eV": -2.19}], "in_r²SCAN": {"bader_charge_without_and_with_the_hole_e": [0.0, -1.11], "species'_gain_of_bader_electrons_with_the_hole": 0.5, "correction_for_the_hole's_images_already_included_eV": -0.05}}, {"line": "Mo 3d5/2", "atom": "Mo5", "which_is": "surface Mo bonded to H and 10 Mo, and to C and Ga of the species", "atoms_like_it_with_itself": 2, "bond_lengths_ang": {"H": [2.08], "Mo": "2.71 to 3.18", "species C": [2.6], "species Ga": [2.69]}, "height_over_the_clean_face's_outermost_heavy_atom_ang": 0.1, "binding_energy_eV": {"r²SCAN": 227.82, "RPBE": 227.8, "PBEsol": 227.81}, "shifts": [{"from": "the substrate's own line", "eV": {"r²SCAN": -0.08, "RPBE": -0.1, "PBEsol": -0.09}, "initial-state_part_in_r²SCAN_eV": 0.03, "final-state_part_in_r²SCAN_eV": -0.11}], "in_r²SCAN": {"bader_charge_without_and_with_the_hole_e": [0.15, -0.31], "correction_for_the_hole's_images_already_included_eV": 0.0}}, {"line": "Mo 3d5/2", "atom": "Mo6", "which_is": "surface Mo bonded to H and 10 Mo, and to Ga of the species", "atoms_like_it_with_itself": 1, "bond_lengths_ang": {"H": [2.14], "Mo": "2.71 to 3.24", "species Ga": [2.74]}, "height_over_the_clean_face's_outermost_heavy_atom_ang": 0.1, "binding_energy_eV": {"r²SCAN": 227.79, "RPBE": 227.77, "PBEsol": 227.78}, "shifts": [{"from": "the substrate's own line", "eV": {"r²SCAN": -0.11, "RPBE": -0.13, "PBEsol": -0.11}, "initial-state_part_in_r²SCAN_eV": 0.03, "final-state_part_in_r²SCAN_eV": -0.14}], "in_r²SCAN": {"bader_charge_without_and_with_the_hole_e": [0.11, -0.33], "correction_for_the_hole's_images_already_included_eV": 0.0}}], "agreement_of_the_functionals": {"shifts_whose_sign_they_agree_on": 5, "shifts_whose_sign_they_disagree_on": 0, "other_shifts_within_0.1_eV_of_zero_in_one_or_more": 1, "their_mean_span": "0.13 eV, or 14% of the shifts' mean size"}, "clean_face's_top_atoms'_binding_energies_in_r²SCAN_eV": ["Mo bonded to 10 Mo, 0.0 Å deep: 227.71", "Mo bonded to 14 Mo, 2.1 Å deep: 228.03"], "structure": {"about": "In Å, with z along the outward normal. The atoms with lines are numbered, and the rest of the species and the slab's nearest atoms follow.", "cell_ang": [[10.891, 0.0, 0.0], [-3.63, 10.268, 0.0], [0.0, 0.0, 22.0]], "atoms": ["Ga1 0.00 0.00 0.00", "C2 -0.34 -1.93 0.51", "C3 1.78 0.75 0.57", "C4 2.65 -0.30 1.25", "Mo5 -1.34 0.98 -2.12", "Mo6 1.46 0.97 -2.11", "C -1.19 2.44 1.25", "C -1.58 1.19 0.46", "H -2.05 3.10 1.42", "H -0.77 2.17 2.23", "H -0.44 3.03 0.72", "H -2.29 1.54 -0.36", "H -2.25 0.54 1.04", "H 2.81 -1.19 0.62", "H 3.65 0.08 1.50", "H 2.19 -0.65 2.18", "H 1.56 1.59 1.23", "H 2.42 1.25 -0.22", "C -1.65 -2.16 1.26", "H -1.65 -1.62 2.22", "H -2.51 -1.81 0.69", "H -1.81 -3.22 1.48", "H -0.29 -2.73 -0.29", "H 0.53 -2.20 1.11", "Mo -0.42 -1.67 -2.11", "Mo -3.11 6.05 -2.22", "Mo -4.05 0.94 -2.23", "Mo 4.17 0.95 -2.23", "Mo -2.20 -0.35 -4.32", "Mo -0.38 2.21 -4.33", "Mo 2.33 2.23 -4.35", "Mo -2.22 3.54 -2.23", "Mo 0.53 3.53 -2.21", "Mo 0.49 -0.33 -4.32", "Mo 2.36 -1.65 -2.24", "Mo -3.14 -1.65 -2.21", "Mo -3.11 2.22 -4.35", "Mo 3.24 3.52 -2.21", "Mo -2.23 -4.21 -2.23", "Mo 3.22 -0.34 -4.33"]}, "run_times": ["the ground state of a slab in VASP, in PBEsol and then RPBE and then r²SCAN (86 atoms): 2,021 s on 16 vCPUs (AMD EPYC).", "a core hole of a slab in VASP, in PBEsol and then RPBE and then r²SCAN, 6 runs (86 atoms): 2,123 to 4,342 s each on 16 vCPUs (AMD EPYC, Intel Xeon)."]}